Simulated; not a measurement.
{"formula": "Ba2AlMoO6", "space_group": "I4/mmm", "property": "a calculation that gave no result", "of": {"calculation": "magnetocrystalline anisotropy", "settings": {"functional": "r2SCAN", "self-consistent": true}}, "method": {"name": "magnetocrystalline anisotropy, for the crystal as relaxed in r²SCAN+U (U = 2.7 eV on Mo)", "program": "dft"}, "notes": ["The remaining notes are on the crystal's structure and ground state.", "The gap in r²SCAN+U may be too narrow, but a U on Mo or W can also open a gap in a crystal that is really a metal.", "r²SCAN+U can choose the wrong magnetic order, or give one to a crystal that really has none.", "A U can give moments to a compound with one d electron that really has none, as it does the metal SrVO₃, and VO₂, whose ions really pair."], "structure": {"cell": {"a": 5.653, "c": 7.846}, "sites": [["Ba", "4d", 0, 0.5, 0.25], ["Al", "2a", 0, 0, 0], ["Mo", "2b", 0, 0, 0.5], ["O", "4e", 0, 0, 0.2555], ["O", "8h", 0.2443, 0.2443, 0]], "relaxed_in": "r²SCAN+U (U = 2.7 eV on Mo)", "starting_structure": "a calculated one from the Alexandria database"}, "ground_state": {"method": "r²SCAN+U", "program": "dft", "energy_above_hull_meV_per_atom": 59, "magnetic_order": "antiferromagnetic"}, "notes_on_the_results": {"notes": ["The anisotropy is not settled, since with spin–orbit coupling it is left with under 0.1 eV of gap. The finest k-mesh has 245 points, with a smearing of 0.1 eV."]}, "run_times": {"this_calculation": ["r²SCAN single point with force-theorem magnetic anisotropy, stopped by an error (20 atoms, 64 k-points, spin-polarised): 37 s on 16 vCPUs (AMD EPYC).", "r²SCAN single point (20 atoms, 64 k-points, spin-polarised): 80 s on 4 vCPUs (Intel Xeon).", "r²SCAN single point (20 atoms, 245 k-points, spin-polarised): 34 s on 16 vCPUs (AMD EPYC).", "pymatgen, Ewald sums of magnetic dipoles: 2 s on 4 vCPUs (AMD EPYC).", "r²SCAN+SOC single point (20 atoms, 245 k-points): 2.6 min on 16 vCPUs (AMD EPYC).", "Together these used 66 vCPU-minutes."]}}